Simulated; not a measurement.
{"formula": "MoO3", "space_group": "Pna2_1", "property": "point defect", "of": {"defect": "interstitial Cu"}, "method": {"name": "r²SCAN supercell at one k-point, searched from several starting structures in PBEsol, relaxed in VASP, given its energies by single points in our DFT code, corrected for its size, and set against HSE06's band edges", "program": "VASP 6.6.1 for the supercells' structures, with our DFT code for their energies, our DFT code for the band edges and the permittivity, and pydefect 0.10.1 for the correction", "known_error": "This sort of defect wasn't checked systematically, but donors' levels deeper than 0.1 eV were 0.4 eV from measured ones on average, and anion vacancies' 0.6 eV; formation energies were 0.5 eV off for Schottky and Frenkel pairs, nearly all in halides, and a like calculation of neutral oxygen vacancies was 0.8 eV off. All those tests but the oxygen vacancies' had VASP's energies for the supercells, and not our DFT code's. The cells weren't relaxed again in our DFT code, which would usually change the energies only slightly. A capture's relaxation and emission peak are more sensitive to that."}, "notes": ["Charges from +3 to −1 were calculated, in a supercell of 64 atoms whose images lie 10.6 Å apart. There, at one mean-value k-point, away from Γ, VASP relaxed 14 defect structures with PBEsol, and then, with r²SCAN, the best at each charge that the defect held. A relaxation stops, often at its first step in the second functional, once it is predicted to gain under 4 meV more in the first or 8 meV in the second, and that gain is counted. One that runs out of steps may have up to 50 meV left. The size correction (after Kumagai and Oba) uses a static permittivity of 10 to 125 by axis.", "Where Cu has a partly filled d or f shell, its levels are less sure, since r²SCAN misplaces such a shell.", "The remaining notes are on the crystal's structure and ground state.", "The gap in r²SCAN is typically 20 to 30% too narrow, by our tests."], "caution": "Some of these results are doubtful; see the notes after them.", "values": {"host_band_gap_eV": 3.08, "stable_charges": [3, 2, 1, 0], "further_charges_may_be_stable": true, "transition_levels": [{"charges": "+3/+2", "above_valence_band_eV": 1.55, "below_conduction_band_eV": 1.52}, {"charges": "+2/+1", "above_valence_band_eV": 2.44, "below_conduction_band_eV": 0.64}, {"charges": "+1/0", "above_valence_band_eV": null, "below_conduction_band_eV": null}], "formation_energy_with_fermi_level_at_valence_band_top_eV": {"+3": -5.44, "+2": -3.89, "+1": -1.44, "0": null}, "formation_energy_with_fermi_level_in_mid_gap_eV": null, "growth_for_these_energies": {"favours_the_defect": "most", "chemical_potentials_from_elements_at_0_K_eV": {"Cu": -0.39}, "in_equilibrium_with": ["solid Mo₉O₂₆ from the Materials Project", "solid CuMoO₄ from the Materials Project"]}, "unpaired_electrons": {"+3": 0, "+2": 1, "+1": 0}, "capture_of_a_carrier": {"charge_before": 2, "captures": "hole", "zero_phonon_line_eV": 1.55, "relaxation_energy_eV": null, "mean_phonon_energy_meV": null, "huang_rhys_factor": null, "classical_barrier_to_nonradiative_capture_eV": null, "emission_peak_if_radiative_eV": null, "emission_width_at_300_K_eV": null}}, "structure": {"cell": {"a": 5.587, "b": 5.423, "c": 7.164}, "sites": [["Mo", "4a", 0.0834, 0.006, 0], ["O", "4a", 0.0083, 0.9309, 0.2479], ["O", "4a", 0.1987, 0.2867, 0.4594], ["O", "4a", 0.2512, 0.7711, 0.5362]], "relaxed_in": "r²SCAN", "starting_structure": "a calculated one from the Alexandria database"}, "ground_state": {"method": "r²SCAN", "program": "our DFT code", "energy_above_hull_meV_per_atom": 0, "magnetic_order": "none"}, "notes_on_the_results": {"notes": ["Aligned by the mean electrostatic potential, HSE06's valence-band top lies 0.65 eV below r²SCAN's, and its conduction-band bottom 0.24 eV above r²SCAN's, whose gap is 2.19 eV with the supercell's settings. Unless it is said below, a deep level stays put while those edges move, so its depth changes by that edge's shift.", "The formation energies and levels are from single points in our DFT code with r²SCAN, at the same k-point, on the structures that VASP relaxed: the perfect cell's and the defect's at charges of +3, +2 and +1. The elements' energies are our DFT code's too, as the chemical potentials are. The structures, the spins, the orbitals that decide which states count, the band masses and the relaxation that follows a capture are VASP's. So are r²SCAN's own gap and band edges above, and the energy by which the perfect crystal traps a carrier, which therefore compares only roughly with the energies here.", "The level (+1/0) isn't settled: at a charge of 0, its electron might trap itself in so polar a crystal, and no distortion that would trap it was calculated. It isn't known whether the defect can turn negative.", "At a charge of +1, it has 4 O at 2.01 to 2.23 Å. At a charge of +2, with one unpaired electron and 64% of the atoms' spin on one Cu, it has 4 O at 1.90 to 2.03 Å, and 6 O atoms have moved 0.6 to 0.7 Å off their sites. At a charge of +3, it has 4 O at 1.79 to 1.83 Å.", "From its element at 0 K, whatever else that would form, it costs 0.39 eV less.", "At a charge of +2 the defect can capture a hole from the valence-band top, which frees 1.55 eV. The energy that the atoms then give to phonons is uncertain, since before they move the captured carrier may lie partly in a band, so it isn't given, and nor is what follows from it. Any error in HSE06's gap passes into these energies. The hole is taken from its band's edge, though by this method it first traps itself in this crystal, by 0.35 eV, which would lower the zero-phonon line by as much.", "These further numbers aren't settled. With a calculated band mass of 0.61 free-electron masses, a hydrogen-like model would bind the electron at a charge of 0 by roughly 0.016 eV.", "These numbers aren't settled, and are only for information. With the Fermi level at the valence-band top, the formation energy came out at 1.62 eV or less at a charge of 0. A bound isn't a run's energy, but that of the next charge with a weakly bound carrier added. In mid-gap the formation energy came out at −0.82 eV.", "O₂ is taken as no richer than at 1000 K and 1 bar, and all else is at 0 K. With the Fermi level less than 1.94 eV above the valence-band top its energy is below zero, so it would form until it had pushed the Fermi level back.", "No charge more positive than +3 was calculated, though it may reach one, so a level may be missing, and the formation energy too high. Each charge's spin was chosen in PBEsol, at a k-point that splits degenerate levels, so a higher one may be the true one. Only its likeliest places were calculated, so a lower one may have been missed. Only the nearest neighbours are listed, so longer bonds may be left out. In such a compound of Mo, HSE06's gap may be too wide as well as too narrow, and the levels' depths err with it. The edges' error also passes into the formation energies of charged states, and of those with a shallow or localised carrier."]}, "run_times": {"this_property": ["Our DFT code, r²SCAN single point, 5 runs: from 8 s (16 atoms, 48 k-points) to 59 s (65 atoms, 1 k-point, charged cell) on 4 vCPUs, summing to 2.5 min.", "Our DFT code, HSE06 single point with band energies (16 atoms, 54 k-points, bands at 3 k-points): 83 s on 16 vCPUs (AMD EPYC).", "Our DFT code, r²SCAN single point with band energies (16 atoms, 96 k-points, bands at 4 k-points): 16 s on 4 vCPUs (AMD EPYC).", "Our DFT code, r²SCAN DFPT Γ-point phonons, permittivity and Born charges with their ground state (16 atoms, 72 k-points, further k-points of its own for the field's response): 51 s on 16 vCPUs (AMD EPYC).", "Our DFT code, r²SCAN DFPT Γ-point phonons with their ground state (16 atoms, 280 k-points): 91 s on 16 vCPUs (AMD EPYC).", "pydefect, finite-size charge corrections, 20 runs: 2 to 4 s each on 4 vCPUs (AMD EPYC), summing to 57 s.", "Its runs, timed or not, include those on the perfect crystal, and any on an element, but not those behind its hull of competing phases."]}}